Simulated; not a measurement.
{"defect": "Sr in place of Hf", "place": "2.9 Å from the electrode's outer plane at interface 1", "stack": "monoclinic HfO₂(010) between Mo(110) electrodes with 5.6 more O per nm²", "series": ["Sr in place of the oxide's cation, in a stack of monoclinic HfO₂(010) between Mo(110) electrodes with 5.6 more O per nm², by its depth", "Impurities in place of the oxide's cation at interface 1, in a stack of monoclinic HfO₂(010) between Mo(110) electrodes with 5.6 more O per nm², by the element", "Sr in place of the oxide's cation at the interface, for monoclinic HfO₂ between electrodes, by the electrode"], "model": "The clean cell has 255 atoms and an area of 107 Å², with sides of 10.6 and 10.2 Å. It repeats the electrode and the oxide with no vacuum, so it's a shorted capacitor with two interfaces, whose outer planes of metal are 21.5 Å apart. The electrode is 5 atomic planes of bcc Mo(110). It's strained by +2.5% and −1.0% in the plane, to fit the oxide, which has r²SCAN's lattice. The oxide has 6 O atoms beyond its formula for each interface. From interface 1 to 2, its planes of 8 cations have 14, 16, 16, 16, 16, 16, 16 and 14 O atoms before, between and after them. The learned potential PET-MAD annealed its faces from 2200 K, with springs that kept the electrode whole and the layers from mixing. r²SCAN took the lowest of 3 such stacks, tried 14 local disturbances on it (none of the last round lowered it by over 0.06 eV), and relaxed its atoms and period. It is one model, and a real interface has many structures.", "method": "Plane-wave PAW DFT, with waves that fade out about a cutoff of 510 eV and end at 561, a shifted 2×2×1 k-mesh and 0.2 eV of Gaussian smearing, extrapolated to none. The meta-GGA r²SCAN relaxed all the atoms. The screened hybrid HSE06, the meta-GGA LAK and the GGA PBEsol are single points on its structures. Each functional's last run had a search for lower electronic states, and a free spin unless a note says otherwise. A hybrid gives the oxide the widest gap of these, and is the least suited to the metal. The learned potential PET-MAD relaxed 13 starts at this site. r²SCAN relaxed 2 of the resulting forms. Before r²SCAN's lowest form was chosen, another learned potential relaxed 64 distortions of the best so far, which gave no new form to try. The lattice is the clean stack's. Every formation energy includes r²SCAN's step to a 4×4×1 mesh, which is +0.10 eV. The oxide's band edges are its bulk's in the same functional, lined up by the potential at its inner atoms. The cell is neutral, so any charge on the defect comes from the electrodes, whose Fermi level sets it. Every value is for this cell's 9.4 × 10¹³ defects per cm², with no correction to a lone defect. Inside the oxide that density favours smaller charges, lowers a positive defect's levels and raises a negative one's. No value has vibrations or temperature.", "known_errors": "Against 10 measured barriers for electrons, in stacks with stoichiometric interfaces, HSE06 was 1.34 eV off on average (42% of their size), mostly too low. That failed our check, as it did no better between like cases than predicting no change. Against 8 measured barriers for electrons, in stacks with oxidised interfaces, HSE06 was 0.80 eV off on average (25% of their size), mostly too low. That failed our check, as it did no better between like cases than predicting no change. A defect's shift of the barrier had the measured sign in 9 of 9 cases in HSE06, as a median over sites, though 7 of those medians were under 0.1 eV. No formation energy or size of a shift was checked. Where this model's barriers differ from a real gate's, a defect inside the oxide can take another charge there, and its energy differs by about its charge times that. In r²SCAN, doubling the cell's area (at one k-point) lowered the formation energies of charged defects inside the oxide by 0.07 to 0.21 eV in HfO₂ (four cases, averaging 3.5% of their mean size) and by 0.4 to 0.5 eV in SiO₂ (three, 23%). It moved two in amorphous Al₂O₃ by −0.1 and +0.7 eV, the second of which had rebuilt the small cell's glass, and two at an interface by up to 0.06 eV. A harder search, from other random starts, agreed within 0.02 eV in 22 of 23 sampled cases, and lowered one O vacancy in a glass by 1.4 eV (23%). Both used only PET-MAD. Further starts from another learned potential lowered 5 of 50 cases by over 0.1 eV, by a median of 0.4 eV (19%) and up to 4.8, and the method says whether this case had those. No search annealed, so a lower form can still be missed, above all in a glass.", "conventions": "A formation energy exchanges atoms with fcc Sr and hcp Hf. A solid element has its r²SCAN structure and no spin, and a hybrid's energy for a metal is a doubtful zero. Edges and peaks count from the Fermi level, and the near atoms' places from the defect, with z rising through the oxide from interface 1 to 2. The barrier runs from the Fermi level to the oxide's conduction edge. The bands' shift fades towards a far electrode because the two are shorted. The barrier's shift follows that of the bands back to the nearer interface, and a positive one raises the electrode's effective work function. A peak is one in the density of Kohn–Sham states on the oxide's atoms near the defect, between −5 and +2.8 eV, and isn't a charge transition level. An orbital of both spins that lay wholly on those atoms would count as two states.", "the_site_in_the_clean_stack_in_r²SCAN": [{"atom": "Hf91", "bonds_angstrom": ["O 2.04", "O 2.05", "O 2.08", "O 2.15", "O 2.15", "O 2.15", "O 2.27"], "bader_charge": 2.71}], "formation_energy_eV": {"HSE06": 1.84, "LAK": 1.94, "r²SCAN": 1.74, "PBEsol": 1.45}, "electron_barrier_of_the_clean_interface_eV": {"HSE06": 1.72, "LAK": 1.47, "r²SCAN": 1.32, "PBEsol": 1.06}, "shift_of_that_barrier_eV": {"HSE06": 0.29, "LAK": 0.27, "r²SCAN": 0.27, "PBEsol": 0.24}, "agreement_of_the_functionals": {"formation_energy": "the same sign in all, with a spread of 0.49 eV, or 28% of its mean size", "shift_of_the_barrier": "the same sign in all, with a spread of 0.05 eV, or 19% of its mean size"}, "relaxed_structure": {"r²SCAN": {"bonds_angstrom": {"Sr256": {"O247": 2.33, "O107": 2.37, "O83": 2.42, "O97": 2.42, "O95": 2.48, "O101": 2.52}}, "new_bonds_between_host_atoms_angstrom": {"Mo71–O79": 2.14}, "largest_move_of_a_host_atom_angstrom": {"within 5 Å": 1.64, "beyond": 0.19}, "near_atoms_angstrom": {"Sr256": [0.0, 0.0, 0.0], "O247": [1.87, -0.72, -1.19], "O107": [-0.84, 1.24, 1.84], "O83": [0.51, 1.94, -1.34], "O97": [-1.37, -1.37, 1.45], "O95": [1.9, 1.25, 0.98], "O101": [1.5, -1.36, 1.5], "O79": [-1.53, -2.21, -1.57], "Mo65": [-0.82, 1.53, -2.9], "Mo64": [-0.97, -0.97, -3.1], "O248": [0.97, -3.17, -0.74], "Mo61": [1.53, -0.46, -3.02], "Hf87": [1.94, 2.85, -0.14], "Hf84": [-2.65, -2.22, 0.06], "Hf85": [2.75, -2.14, -0.06], "Hf110": [-2.44, 0.17, 2.49], "O82": [-2.45, 1.94, -1.6]}}}, "electrons": {"HSE06": {"oxide_edges_nearest_the_defect_in_the_clean_stack_eV": {"valence": -3.97, "conduction": 1.72}, "those_edges_as_the_layer_of_defects_shifts_them_eV": {"valence": -3.8, "conduction": 1.89}, "peaks_that_it_adds_in_that_gap": "none found", "bader_electrons_gained_by_the_electrode": -0.88, "bader_charges": {"Sr256": 1.57, "O247": -1.24, "O107": -1.35, "O83": -1.29, "O97": -1.41, "O95": -1.32, "O101": -1.39}, "their_changes_from_the_clean_stack": {"O247": 0.06, "O107": 0.03, "O83": 0.02, "O97": -0.01, "O95": 0.03, "O101": 0.01}, "spin_on_the_near_atoms_muB": 0.0, "shift_of_the_oxide's_bands_eV_by_distance_from_that_interface": {"5 Å": 0.2, "8 Å": 0.17, "11 Å": 0.12, "14 Å": 0.07, "17 Å": 0.03}}, "LAK": {"oxide_edges_nearest_the_defect_in_the_clean_stack_eV": {"valence": -3.34, "conduction": 1.46}, "those_edges_as_the_layer_of_defects_shifts_them_eV": {"valence": -3.18, "conduction": 1.62}, "peaks_that_it_adds_in_that_gap": "none found", "bader_electrons_gained_by_the_electrode": -0.9, "bader_charges": {"Sr256": 1.57, "O247": -1.25, "O107": -1.36, "O83": -1.31, "O97": -1.41, "O95": -1.32, "O101": -1.39}, "their_changes_from_the_clean_stack": {"O247": 0.06, "O107": 0.03, "O83": 0.02, "O97": -0.01, "O95": 0.03, "O101": 0.01}, "spin_on_the_near_atoms_muB": 0.0, "shift_of_the_oxide's_bands_eV_by_distance_from_that_interface": {"5 Å": 0.19, "8 Å": 0.16, "11 Å": 0.12, "14 Å": 0.07, "17 Å": 0.03}}, "r²SCAN": {"oxide_edges_nearest_the_defect_in_the_clean_stack_eV": {"valence": -3.27, "conduction": 1.31}, "those_edges_as_the_layer_of_defects_shifts_them_eV": {"valence": -3.11, "conduction": 1.47}, "peaks_that_it_adds_in_that_gap": "none found", "bader_electrons_gained_by_the_electrode": -0.84, "bader_charges": {"Sr256": 1.57, "O247": -1.22, "O107": -1.33, "O83": -1.27, "O97": -1.39, "O95": -1.29, "O101": -1.37}, "their_changes_from_the_clean_stack": {"O247": 0.05, "O107": 0.03, "O83": 0.02, "O97": -0.01, "O95": 0.03, "O101": 0.01}, "spin_on_the_near_atoms_muB": 0.0, "shift_of_the_oxide's_bands_eV_by_distance_from_that_interface": {"5 Å": 0.19, "8 Å": 0.16, "11 Å": 0.12, "14 Å": 0.07, "17 Å": 0.03}}, "PBEsol": {"oxide_edges_nearest_the_defect_in_the_clean_stack_eV": {"valence": -2.92, "conduction": 1.05}, "those_edges_as_the_layer_of_defects_shifts_them_eV": {"valence": -2.78, "conduction": 1.2}, "peaks_that_it_adds_in_that_gap": "none found", "bader_electrons_gained_by_the_electrode": -0.78, "bader_charges": {"Sr256": 1.52, "O247": -1.16, "O107": -1.27, "O83": -1.21, "O97": -1.34, "O95": -1.24, "O101": -1.31}, "their_changes_from_the_clean_stack": {"O247": 0.06, "O107": 0.03, "O83": 0.02, "O97": -0.01, "O95": 0.03, "O101": 0.01}, "spin_on_the_near_atoms_muB": 0.0, "shift_of_the_oxide's_bands_eV_by_distance_from_that_interface": {"5 Å": 0.17, "8 Å": 0.14, "11 Å": 0.1, "14 Å": 0.06, "17 Å": 0.02}}}, "run_times": ["search of the defect's forms with the learned potential PET-MAD (255 atoms): 146 s on 16 vCPUs (Intel Xeon).", "relaxation with r²SCAN, 3 runs (255 atoms): 154 to 668 s each on 16 vCPUs (AMD EPYC, AMD EPYC 9755, Intel Xeon 6975P-C).", "single point with r²SCAN, 4 runs (255 atoms): 282 to 1,303 s each on 32 vCPUs (AMD EPYC).", "relaxations with a learned potential, and not DFT (255 atoms): 14 s on one shared H100.", "single point with HSE06, 2 runs (255 atoms): 253 to 281 s each on one H100.", "run in the DFT code that needed a larger machine (255 atoms): 3,838 s on 60 vCPUs (AMD EPYC).", "single point with LAK, 2 runs (255 atoms): 1,455 to 1,508 s each on 32 vCPUs (AMD EPYC).", "single point with PBEsol, 2 runs (255 atoms): 464 to 840 s each on 32 vCPUs (AMD EPYC)."]}